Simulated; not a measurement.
{"formula": "PtSnTe", "space_group": "P2_13", "property": "spin–orbit splittings at the band edges", "method": {"name": "r²SCAN with spin–orbit coupling", "program": "dft", "known_error": "In our tests on 11 semiconductors with no atom heavier than tellurium, r²SCAN's split-off energies were typically 5% under the measured ones (in Carrier and Wei, arXiv:cond-mat/0403409), while its gaps are usually too narrow, and its spin splittings have had only one test against measurement (Sakano et al., arXiv:1205.3005)."}, "notes": ["The bands, and so the gap, were made self-consistent with spin–orbit coupling, with no atom moved.", "Coordinates of k are in the reciprocal axes of the conventional cell."], "caution": "The crystal's structure or ground state is in some doubt; see the notes after the results.", "values": {"r²SCAN_gap_without_the_coupling_eV": 0.17, "r²SCAN_gap_with_the_coupling_eV": 0.18, "valence_top_at": "near k = (0.34, 0.31, 0)", "conduction_bottom_at": "near k = (0.04, 0.04, 0)", "valence_spin_splitting_meV": 53, "conduction_spin_splitting_meV": 27}, "structure": {"cell": {"a": 6.544}, "sites": [["Pt", "4a", 0.2533, 0.2533, 0.2533], ["Sn", "4a", 0.8761, 0.8761, 0.8761], ["Te", "4a", 0.6231, 0.6231, 0.6231]], "relaxed_in": "r²SCAN", "starting_structure": "a calculated one from the Materials Project"}, "ground_state": {"method": "r²SCAN", "program": "dft", "energy_above_hull_meV_per_atom": 14, "magnetic_order": "none"}, "notes_on_the_results": {"notes": ["Without the coupling, neither edge is a threefold level that lies clear of the other bands, so no split-off energy is given.", "Spins at the valence edge: the band's two branches lie 53 meV apart. The edge is a valley away from the k-points at which time reversal makes them meet, so it has no linear coefficient.", "Spins at the conduction edge: the band's two branches lie 27 meV apart. The edge lies 0.057 Å⁻¹ from Γ, where time reversal makes them meet, and 29 meV lower than the band there. That is more than the splitting, so the edge has been moved by something else, and no linear coefficient describes it.", "The remaining notes are on the crystal's structure and ground state.", "The crystal lies 14 meV per atom above another structure of this formula, one built by analogy in space group Pbca.", "Without spin–orbit coupling, a narrow gap in r²SCAN of a compound of Sb, Te, Hg or Tl can be too wide as well as too narrow."]}, "run_times": {"this_property": ["r²SCAN+SOC single point with band energies (12 atoms, 54 k-points, with a search for the band edges over many further k-points): 42 s on 16 vCPUs (AMD EPYC)."]}}